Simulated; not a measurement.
{"formula": "Ge7Si9", "space_group": "P1", "property": "elastic stiffness", "method": {"name": "r²SCAN, from the stresses under strains of about 1% with the atoms relaxed, at 0 K", "program": "dft", "known_error": "In our tests of r²SCAN on semiconductors and insulators without moments, the bulk modulus was typically 6% from the measured one (167 crystals), and the shear modulus 4%, mostly too high (57)."}, "notes": ["The constants are the independent ones, in Voigt's notation, with x along a and y in the plane of a and b.", "The first three moduli are a polycrystal's, as Hill's means of Reuss's and Voigt's bounds, and they give the sound speeds and the Debye temperature. The hydrostatic bulk modulus is a single crystal's, in the limit of zero pressure. The minimum conductivity is Cahill's estimate of what vibrations alone would carry in the same solid fully disordered, at high temperature, and isn't the crystal's.", "An elastically stable crystal can still have unstable vibrations."], "structure": {"cell": {"a": 5.534, "b": 7.826, "c": 15.661, "alpha": 90, "beta": 90.01, "gamma": 90.01}, "sites": [["Ge", "1a", 0, 0, 0], ["Ge", "1a", -0.0006, 0.0019, 0.4973], ["Ge", "1a", 0.237, 0.494, 0.8713], ["Ge", "1a", 0.2389, 0.4929, 0.3722], ["Ge", "1a", 0.2396, 0.4938, 0.1248], ["Ge", "1a", 0.2414, 0.496, 0.622], ["Ge", "1a", 0.2481, 0.001, 0.8713], ["Ge", "1a", 0.4939, 0.7503, 0.1257], ["Ge", "1a", 0.4915, 0.7506, 0.3711], ["Ge", "1a", 0.4982, 0.7458, 0.87], ["Ge", "1a", 0.7371, 0.2505, 0.9983], ["Ge", "1a", 0.7436, 0.7462, 0.4991], ["Ge", "1a", 0.7485, 0.7449, 0.9983], ["Ge", "1a", 0.9903, 0.9987, 0.7445], ["Si", "1a", 0.2441, 0.0021, 0.3708], ["Si", "1a", 0.2446, 0.0013, 0.1263], ["Si", "1a", 0.2518, 0.9991, 0.622], ["Si", "1a", 0.491, 0.7489, 0.6234], ["Si", "1a", 0.4927, 0.2452, 0.1258], ["Si", "1a", 0.4964, 0.2449, 0.3727], ["Si", "1a", 0.4963, 0.2463, 0.622], ["Si", "1a", 0.497, 0.2494, 0.8699], ["Si", "1a", 0.7398, 0.2489, 0.4976], ["Si", "1a", 0.74, 0.2506, 0.7458], ["Si", "1a", 0.7417, 0.2463, 0.2486], ["Si", "1a", 0.7439, 0.7447, 0.7443], ["Si", "1a", 0.7515, 0.749, 0.2488], ["Si", "1a", 0.984, 0.4956, 0.2483], ["Si", "1a", 0.986, 0.4966, 0.7459], ["Si", "1a", 0.9885, 0.4937, 0.4974], ["Si", "1a", 0.994, 0, 0.2485], ["Si", "1a", 0.9952, 0.4954, 0.9986]], "relaxed_in": "r²SCAN", "starting_structure": "a calculated one from the Open Quantum Materials Database"}, "values": {"bulk_modulus_GPa": 86.0, "shear_modulus_GPa": 63.8, "young_modulus_GPa": 153, "poisson_ratio": 0.2, "elastically_stable": true, "elastic_constants_GPa": {"C11": 151, "C12": 53.7, "C13": 53.6, "C22": 179, "C23": 25.4, "C33": 179, "C44": 48.5, "C55": 76.6, "C66": 76.7, "C14": 0.0, "C15": 0.0, "C16": -0.1, "C24": 0.0, "C25": 0.0, "C26": 0.0, "C34": 0.0, "C35": 0.0, "C36": -0.1, "C45": -0.1, "C46": 0.0, "C56": 0.0}, "density_g_per_cm3": 3.73, "hydrostatic_bulk_modulus_GPa": 86.0, "bulk_modulus_bounds_GPa": [86.0, 86.0], "shear_modulus_bounds_GPa": [62.2, 65.4], "universal_anisotropy_index": 0.26, "bulk_over_shear_modulus": 1.35, "young_moduli_along_x_y_z_GPa": [122, 159, 160], "linear_compressibilities_along_x_y_z_per_TPa": [3.88, 3.88, 3.87], "longitudinal_sound_speed_km_per_s": 6.77, "transverse_sound_speed_km_per_s": 4.14, "mean_sound_speed_km_per_s": 4.57, "debye_temperature_K": 491, "minimum_lattice_thermal_conductivity_W_per_m_K": 1.1}, "ground_state": {"method": "r²SCAN", "program": "dft", "energy_above_hull_meV_per_atom": 8, "magnetic_order": "none"}, "notes_on_the_results": {"notes": ["The remaining notes are on the crystal's structure and ground state.", "At its size, the gap in r²SCAN is typically 20 to 40% too narrow, by our tests, and can be under half the real one."]}, "run_times": {"this_property": ["r²SCAN relaxation in a fixed cell for the elastic constants, 12 runs (32 atoms, 80 k-points): from 93 s (3 steps) to 2.6 min (5 steps) on 16 vCPUs (AMD EPYC), summing to 24 min."]}}